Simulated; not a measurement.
{"film": "amorphous InGaZnO₄ of low density (4.75 g/cm³)", "defect": "one added H", "method": "Plane-wave PAW DFT in VASP 6.6.1, with the potentials In_d, Ga_d_GW, Zn, O and H, at 450 eV, in a periodic amorphous cell of about 72 metal atoms, made self-consistent at the one k-point (¼, ¼, ¼). Each run begins with a rough one in PBEsol, which in a charged cell gives a BRMIX warning, as it starts from neutral atoms. Every run is a single point at a structure that r²SCAN relaxed in our DFT code, in a cell that a learned potential had quenched. A defect's structure is a minimum from a search about one site. It needn't be the lowest there, nor its charge the stable one. The cell has one defect for about 100 O, and a uniform background cancels any charge. Its O are matched to the perfect film's by the least movement, which also names any vacant site, and a distance from the defect is from the nearest of that site and its H. The O K edge is the absorption of X-rays by one O's 1s electron, in the dipole approximation, as the mean of three polarisations. The cell is made self-consistent, without spin, with a whole 1s electron or half of one taken from that O and from the cell, in the meta-GGA r²SCAN or LAK. With that density held, the empty levels are found at four special k-points. A line's energy is its level, plus the cost in total energy of the whole hole in the same functional, plus one constant for each method, which puts crystalline ZnO's highest peak at 537.6 eV, the median of seven published spectra, which span 1.1 eV. Lines are Gaussians, 1 eV wide at half height, and there are no vibrations or excitations of a second electron. Everything is for 528 to 548 eV. The edge is where the cross-section first reaches 0.25 Mb, the mean energy is weighted by it, and a peak is a maximum that stands out by 3% of the highest. An initial-state shift is the depth of r²SCAN's 1s level with no hole, less the mean in the perfect cell. For that, the levels of the half of the atoms that lie furthest from the defect are aligned with the perfect cell's. The O is the hydroxyl's, or at a vacancy the one within 4 Å whose level the vacancy changes most, up or down. It's compared with the O at the same site of the perfect film. A film's spectrum would be the mean over all its O. The initial-state shifts aren't corrected for the charged defect's periodic images or background. In, Ga and Zn count as bonded to O within 2.65, 2.35 and 2.5 Å, and to H within 2.45, 2.2 and 2.25, and H to O within 1.3.", "film's_making": "The film is modelled by 8 cubic, periodic and stoichiometric cells of 168 atoms, with no surface and no hydrogen of their own. A learned potential cooled each from a melt, at 10 K/ps from 1,900 to 700 K, in a swollen box that it then released, which left it less dense, with wider voids. r²SCAN relaxed the cells to zero pressure, though a cube keeps a shear stress of about 1 GPa, and aged them: it put a vacancy (neutral, and +2) or a proton at each O, or a hydride beside each metal atom, relaxed, undid that and relaxed again, and kept any form that was over 0.04 eV lower with no O–O or metal–metal bond. A wider search can still find lower ones. A sputtered or ALD film isn't made so, and its structure may differ.", "known_errors": "At three sites in r²SCAN with a whole hole, a 3×3×3 mesh in place of the four k-points changed the cross-section by 1% on average, and moved the edge and peaks by at most 0.1 eV, though a faint peak can come or go. No larger cell was tried, and no second code has repeated a spectrum.", "lab_check": "Six measured peaks of crystalline β-Ga₂O₃, In₂O₃ and Mg(OH)₂ were compared with our nearest ones. On the scale that we had fixed beforehand, from the highest peaks of ZnO and MgO, r²SCAN's with a whole hole were 1.0 eV off on average, or 30% of the peaks' spacing, which misses our bar of 15%. That matched different peaks of MgO, so after seeing the spectra we set the scale here on ZnO alone. On it the miss is 0.5 eV (15%) with a whole hole in either functional, which is no fresh test. Half a hole does as well on the oxides, but gives no separate first peak in the hydroxide. The heights weren't checked, and we found no measured spectrum of a film like these or of a defect.", "series": "O K edges: added H atoms in amorphous InGaZnO₄ of low density (4.75 g/cm³)", "cell": {"name": "cell 5, site 103", "atoms_with_no_defect": "In24 Ga24 Zn24 O96", "side_Å": 13.77, "film's_density_g/cm³": 4.75}, "charge": "+1", "hydrogen_is": "a hydroxyl", "atoms_within_4_Å_of_the_defect_or_described_below,_by_their_numbers_in_this_cell,_xyz_in_Å": "H 168: 0.00 0.00 0.00; O 143: 0.42 -0.82 -0.37; O 160: -1.26 1.26 0.45; Zn 67: 0.13 -0.74 -2.35; Ga 32: -0.80 -2.38 0.46; Zn 52: -1.17 0.50 2.25; In 13: 2.58 -0.49 0.35; O 152: -0.62 -1.46 2.16; O 112: 1.79 0.61 1.91; In 21: -2.67 0.40 -0.79; O 103: -2.51 -1.69 -0.01; O 80: -1.88 -0.82 -2.42; Zn 64: -1.14 3.17 0.54; O 87: -0.60 -3.27 -1.38; Zn 66: 1.80 -0.90 3.09; O 146: 0.07 0.51 -3.88; O 129: 2.83 -1.93 1.91; O 106: 3.72 1.13 -0.48; O 79: -0.26 1.53 3.61", "O": "atom 143", "is": "a hydroxyl's O", "neighbours_(and_how_many_O_each_metal_has)": "Zn at 2.01 Å (4 O), Ga at 2.15 Å (5 O), In at 2.30 Å (5 O); H at 0.993 Å", "from_the_defect_Å": 0.99, "in_the_perfect_film": "Ga at 1.90 Å (5 O), Zn at 1.92 Å (4 O), In at 2.12 Å (5 O)", "moved_from_there_Å": 0.21, "initial-state_shift_in_r²SCAN_eV": 1.58, "of_which_the_change_from_the_perfect_film_eV": 1.69, "absorption_in_the_perfect_film": {"cross-section_in_Mb_at_every_0.5_eV_from_528_eV": {"r²SCAN, whole hole": "0.00 0.00 0.00 0.00 0.00 0.01 0.04 0.16 0.32 0.54 0.85 1.10 1.08 0.94 0.78 0.65 0.67 0.76 0.81 0.74 0.63 0.58 0.56 0.53 0.52 0.53 0.47 0.39 0.36 0.38 0.41 0.44 0.45 0.44 0.41 0.36 0.34 0.37 0.39 0.39 0.37", "r²SCAN, half a hole": "0.00 0.00 0.00 0.00 0.01 0.03 0.09 0.18 0.30 0.45 0.63 0.85 1.12 1.19 0.97 0.79 0.80 0.89 0.97 0.92 0.80 0.74 0.69 0.67 0.72 0.70 0.58 0.48 0.44 0.48 0.51 0.51 0.53 0.52 0.45 0.41 0.42 0.45 0.44 0.42 0.44", "LAK, whole hole": "0.00 0.00 0.00 0.00 0.00 0.02 0.08 0.20 0.35 0.58 0.87 1.08 1.05 0.88 0.71 0.64 0.69 0.75 0.75 0.67 0.60 0.58 0.55 0.51 0.49 0.50 0.45 0.39 0.36 0.38 0.41 0.44 0.43 0.42 0.40 0.36 0.36 0.37 0.38 0.36 0.36"}, "peaks_in_eV_(and_Mb)": {"r²SCAN, whole hole": "533.7 (1.13), 536.9 (0.81), 543.8 (0.45)", "r²SCAN, half a hole": "534.3 (1.21), 537.1 (0.97), 540.2 (0.73), 544.2 (0.54)", "LAK, whole hole": "533.7 (1.10), 536.7 (0.76), 543.5 (0.44)"}, "edge_eV": {"r²SCAN, whole hole": 531.79, "r²SCAN, half a hole": 531.8, "LAK, whole hole": 531.66}, "mean_energy_eV": {"r²SCAN, whole hole": 538.53, "r²SCAN, half a hole": 538.8, "LAK, whole hole": 538.47}}, "absorption_with_the_defect": {"cross-section_in_Mb_at_every_0.5_eV_from_528_eV": {"r²SCAN, whole hole": "0.00 0.00 0.00 0.00 0.00 0.00 0.00 0.00 0.00 0.01 0.04 0.16 0.40 0.80 1.13 1.08 0.91 0.88 1.03 1.32 1.48 1.27 1.03 0.86 0.74 0.61 0.52 0.49 0.48 0.48 0.47 0.41 0.37 0.36 0.36 0.38 0.39 0.35 0.33 0.31 0.31", "r²SCAN, half a hole": "0.00 0.00 0.00 0.00 0.00 0.00 0.00 0.00 0.00 0.02 0.07 0.17 0.32 0.60 0.90 0.99 0.93 0.85 0.76 0.80 1.03 1.17 1.22 1.27 1.28 1.14 0.93 0.81 0.75 0.71 0.63 0.55 0.50 0.49 0.49 0.49 0.47 0.43 0.39 0.37 0.37", "LAK, whole hole": "0.00 0.00 0.00 0.00 0.00 0.00 0.00 0.00 0.00 0.01 0.05 0.18 0.42 0.80 1.11 1.05 0.91 0.90 1.05 1.30 1.42 1.20 0.96 0.81 0.69 0.59 0.52 0.50 0.49 0.48 0.46 0.41 0.38 0.37 0.37 0.38 0.37 0.34 0.33 0.32 0.31"}, "peaks_in_eV_(and_Mb)": {"r²SCAN, whole hole": "535.1 (1.15), 537.9 (1.49)", "r²SCAN, half a hole": "535.4 (0.99), 539.8 (1.29)", "LAK, whole hole": "535.1 (1.12), 537.9 (1.42)"}, "edge_eV": {"r²SCAN, whole hole": 533.73, "r²SCAN, half a hole": 533.8, "LAK, whole hole": 533.67}, "mean_energy_eV": {"r²SCAN, whole hole": 539.29, "r²SCAN, half a hole": 539.96, "LAK, whole hole": 539.29}}, "change_from_the_perfect_film_eV": {"edge": {"r²SCAN, whole hole": 1.94, "r²SCAN, half a hole": 2.0, "LAK, whole hole": 2.01}, "mean energy": {"r²SCAN, whole hole": 0.76, "r²SCAN, half a hole": 1.17, "LAK, whole hole": 0.82}}, "run_times": ["r²SCAN ground state, with core levels and field gradients, in VASP, 2 runs (168 to 169 atoms): 668 to 758 s each on 16 vCPUs (Intel Xeon).", "r²SCAN single point with a core hole, and its absorption at that density, in VASP, 2 runs (168 to 169 atoms): 3,009 to 4,199 s each on 16 vCPUs (Intel Xeon).", "r²SCAN single point with half a core hole, and its absorption at that density, in VASP, 2 runs (168 to 169 atoms): 1,583 to 2,811 s each on 16 vCPUs (AMD EPYC, Intel Xeon).", "LAK single point with a core hole, and its absorption at that density, in VASP, 2 runs (168 to 169 atoms): 2,995 to 4,234 s each on 16 vCPUs (AMD EPYC).", "LAK ground state, with core levels and field gradients, in VASP, 2 runs (168 to 169 atoms): 540 to 1,189 s each on 16 vCPUs (AMD EPYC, Intel Xeon)."]}